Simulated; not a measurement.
{"formula": "Sr5Pb3ZnO12", "space_group": "P-62m", "property": "electric field gradients and quadrupole couplings", "method": {"name": "r²SCAN", "program": "dft", "known_error": "In our tests on 74 crystals, 83 quadrupole couplings of various elements lay typically 10% from the measured ones, and within 25% four times in five, though small ones can be far off."}, "notes": ["The gradients are for atoms at rest. Vzz is the tensor's principal value of largest size. A coupling is the size of eQVzz/h, for the isotope's tabulated quadrupole moment Q (Stone, IAEA, INDC(NDS)-0833, 2021). A site's number counts its element's sites in the structure's order.", "Spin–orbit coupling is left out, which can move the gradients at and beside Pb. In our tests it moved some heavy elements' by next to nothing, and Bi's in Bi₂Se₃ by over half.", "We haven't compared a gradient at Pb with measurement, so the known error doesn't cover it.", "The remaining notes are on the crystal's structure and ground state.", "The gap of an oxide of Zn, Cd, In or tetravalent Sn in r²SCAN is often half the real one."], "caution": "Some of these results are doubtful; see the notes after them.", "values": {"sites": {"Sr1": {"Vzz_1e21_V_per_m2": -1.88, "asymmetry": 0.0, "isotope": "87Sr", "quadrupole_coupling_size_MHz": 13.8, "highest_NQR_line_MHz": 2.31}, "Sr2": {"Vzz_1e21_V_per_m2": 5.43, "asymmetry": 0.7, "isotope": "87Sr", "quadrupole_coupling_size_MHz": 40.0, "highest_NQR_line_MHz": 6.4}, "Pb": {"Vzz_1e21_V_per_m2": -35.5, "asymmetry": 0.91}, "Zn": {"Vzz_1e21_V_per_m2": 21.8, "asymmetry": 0.0, "Vzz_axis": "along c", "isotope": "67Zn", "quadrupole_coupling_size_MHz": 64.3, "highest_NQR_line_MHz": 19.3}, "O1": {"Vzz_1e21_V_per_m2": 7.87, "asymmetry": 0.66, "isotope": "17O", "quadrupole_coupling_size_MHz": 4.87, "highest_NQR_line_MHz": 1.36}, "O2": {"Vzz_1e21_V_per_m2": -7.71, "asymmetry": 0.24, "isotope": "17O", "quadrupole_coupling_size_MHz": 4.77, "highest_NQR_line_MHz": 1.42}, "O3": {"Vzz_1e21_V_per_m2": 11.3, "asymmetry": 0.14, "isotope": "17O", "quadrupole_coupling_size_MHz": 7.0, "highest_NQR_line_MHz": 2.09}}}, "structure": {"cell": {"a": 10.207, "c": 3.534}, "sites": [["Sr", "2c", "1/3", "2/3", 0], ["Sr", "3f", 0.3019, 0, 0], ["Pb", "3g", 0.662, 0, 0.5], ["Zn", "1a", 0, 0, 0], ["O", "3f", 0.5358, 0, 0], ["O", "3f", 0.8183, 0, 0], ["O", "6k", 0.2057, 0.4432, 0.5]], "relaxed_in": "r²SCAN", "starting_structure": "a calculated one from the Alexandria database"}, "ground_state": {"method": "r²SCAN", "program": "dft", "energy_above_hull_meV_per_atom": 6, "magnetic_order": "none"}, "notes_on_the_results": {"notes": ["Where the asymmetry is near 1, Vzz's sign and axis say little."]}, "run_times": {"this_property": ["r²SCAN single point with electric field gradients (21 atoms, 176 k-points): 53 s on 4 vCPUs (Intel Xeon)."]}}